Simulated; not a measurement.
{"material": "amorphous SiO₂/largely crystalline HfO₂ with an oxide layer of 50% Dy and 50% Nb", "family": "dipole layers between amorphous silica and largely crystalline hafnia", "design": {"dopant": "Dy", "codopant": "Nb", "share": 50}, "added_cations_1e14_per_cm2": {"Dy": 3.63, "Nb": 3.63}, "method": "Learned potentials made this structure. NEP89 quenched the two films, and PET-MAD relaxed them, and then, with every mass set to 25 u, melted the middle of the stack at 5000 K, held it at 3200 K for 4.5 ps, cooled it to 1400 K in 9 ps and then to 100 K, and relaxed it. r²SCAN in our DFT code at 500 eV (PAW, Γ point, dipole correction) then relaxed it for up to 12 steps, towards 0.12 eV/Å. Atoms tagged 0 stayed where the potentials put them, and those tagged 2 moved as one body. The undoped stacks' and crystalline oxides' values were calculated beforehand in our DFT code, with the same PAW files. A threshold shift is the vacuum step of a blank, which is the same stack with a layer of HfO₂, less this stack's. The learned potential is poor for open 4f shells, so it melted Y in place of Dy, and only the DFT relaxation tells the two apart. There Dy is trivalent, with its 4f electrons held in the core, so their levels are left out of the gap.", "check_against_measurements": "This method missed its check: for six elements, differences between mean shifts were 0.32 V off, where 0.25 was allowed and predicting no change gives 0.44. That supports a large change's direction, and not its size. The other quantities are unchecked. Measured with Dy alone, in other stacks: about −0.25 V from a 1 nm cap, of which an unknown share reached the interface (Van Elshocht et al., Journal of Vacuum Science and Technology B 27, 209, 2009). No measured shift was compared for Nb.", "limits": "There is no silicon channel, gate metal or fixed charge, and the layer was put at the interface by hand. The potentials have no explicit long-range electrostatics. PET-MAD's energies favour large dipoles more than r²SCAN's do, so it probably exaggerates differences between layers. The slab's free faces can set its gap. The melt's height is fixed by an assumed volume for each oxide, which the added thickness mostly repeats.", "note": "This is one small glass. Its step scatters from glass to glass by 0.6 to 1.2 V, depending on the layer, so only the mean of many is a prediction. A state's shares are as our DFT code divides it among the atoms, and another division would give other shares.", "caution": "Some of these results are doubtful; see the notes after them.", "zero_of_the_shifts": "The blank only adds HfO₂ to HfO₂, which should shift nothing, yet its vacuum step lies 0.26 ± 0.05 V from that of the stack with no layer, for an unknown cause. So the zero of these shifts is unsure by about that much, and those from the blank were mostly more negative than the measured ones.", "threshold_shift_of_all_cells_V": {"mean": -0.308, "standard_error": 0.074, "cells": 126, "mean_from_the_stack_with_no_layer": -0.041}, "r2SCAN": {"vacuum_step_hafnia_less_silica_eV": -1.582, "slab_gap_eV": 3.432, "highest_filled_state_shares": {"Si": 0.0, "O": 0.94, "Hf": 0.06, "Nb": 0.0, "Dy": 0.0}, "lowest_empty_state_shares": {"Si": 0.02, "O": 0.32, "Hf": 0.01, "Nb": 0.63, "Dy": 0.01}, "threshold_shift_V": 0.109, "largest_force_left_eV_per_angstrom": 0.118, "dopants": {"Dy": {"effective_coordination_number": 5.1, "oxygen_bond_angstrom": 2.227, "share_of_its_oxygens_on_Si": 0.48, "share_of_its_oxygens_on_Hf": 0.43}, "Nb": {"effective_coordination_number": 4.3, "oxygen_bond_angstrom": 1.882, "share_of_its_oxygens_on_Si": 0.39, "share_of_its_oxygens_on_Hf": 0.44}}, "Si_O_Si_bridges": 41, "oxygens_on_one_Si": 14, "O_O_bonds": 0}, "structure_from_the_learned_potentials": {"cell_angstrom": [10.5, 10.5, 30.0], "elements": "Si Si O O O O O Si O O Si O O O Si O O O Si O O Si Si O O O O Si O O O O Si O Si O Si O Si O O O O O Si O Si Si Si O O Si Si O O O O O O Si O O O O O Si O Si Si O Si O O O O Hf O Hf Hf Hf O O O O O O Hf Hf Hf O O O Hf Hf Hf O O O O O Hf O O O O Hf Hf O O Hf O Hf O O O Hf Hf O O O Hf Hf O O Hf O Hf Hf O Hf O Hf O O O O O O O O O O O O Nb Nb Dy O O O O O Dy Nb O O O O Nb O O O O O O Dy O Dy", "tags": "000111010100000011001001000110110001111011011111100000000101101100010110222122122112112112122112112122221111222212121212121111222122111111112222111111111111111111111111", "positions_angstrom": [[7.484, 8.54, 6.453], [7.099, 0.85, 6.442], [1.597, 6.34, 6.111], [5.372, 0.927, 12.286], [5.486, 4.158, 12.513], [7.7, 0.339, 12.419], [4.735, 9.194, 9.12], [10.492, 1.054, 17.271], [6.748, 2.186, 5.575], [0.959, 0.873, 11.018], [2.865, 2.581, 6.578], [6.34, 3.605, 7.686], [8.898, 7.745, 6.5], [1.711, 3.65, 6.141], [1.023, 4.974, 6.752], [5.766, 0.5, 7.341], [4.021, 7.287, 10.536], [7.986, 4.686, 12.141], [5.43, 6.338, 6.217], [4.28, 2.982, 5.938], [6.979, 2.547, 10.986], [6.027, 9.98, 8.592], [9.657, 0.68, 8.272], [9.874, 2.926, 11.632], [5.428, 6.012, 7.832], [2.886, 7.628, 8.068], [1.308, 4.886, 8.354], [3.249, 5.912, 10.689], [1.664, 6.235, 10.493], [9.919, 5.189, 6.561], [6.642, 0.224, 9.906], [10.351, 5.237, 12.925], [6.574, 5.019, 8.469], [10.076, 2.051, 9.066], [5.82, 3.424, 6.145], [1.56, 3.25, 10.336], [6.714, 1.0, 11.319], [3.349, 5.745, 12.343], [0.655, 5.702, 14.234], [6.456, 7.503, 5.787], [3.729, 1.839, 10.579], [9.834, 5.151, 10.302], [7.07, 8.876, 8.001], [0.704, 7.277, 14.373], [6.688, 4.071, 11.421], [6.436, 4.889, 10.056], [9.541, 4.51, 11.761], [3.754, 1.208, 12.096], [0.593, 9.806, 10.682], [3.097, 2.569, 8.178], [2.08, 8.963, 5.982], [1.762, 10.338, 6.812], [2.645, 7.499, 6.463], [8.332, 1.097, 7.462], [2.472, 10.2, 8.256], [7.482, 9.965, 5.642], [10.321, 6.966, 8.511], [2.049, 9.018, 10.295], [4.007, 6.961, 5.774], [0.535, 5.824, 9.447], [3.08, 10.357, 12.556], [2.395, 1.121, 6.057], [9.927, 10.018, 9.469], [3.714, 4.508, 9.99], [0.201, 0.15, 7.142], [9.241, 6.435, 7.39], [7.943, 5.784, 8.081], [0.315, 2.242, 10.503], [3.154, 8.936, 8.99], [0.089, 9.179, 12.07], [3.036, 3.041, 9.716], [5.884, 4.93, 5.489], [5.633, 4.154, 22.494], [5.636, 7.654, 22.488], [8.161, 0.661, 22.689], [0.276, 7.717, 20.455], [8.158, 7.659, 22.686], [4.377, 0.654, 24.072], [5.672, 4.28, 16.894], [9.626, 4.156, 24.084], [2.907, 7.651, 22.679], [1.52, 7.63, 18.913], [6.546, 4.548, 18.71], [0.386, 0.667, 22.49], [9.177, 4.091, 18.739], [9.586, 6.054, 20.362], [4.378, 4.152, 24.077], [5.378, 0.676, 20.397], [2.913, 9.21, 19.138], [5.667, 2.406, 24.452], [7.58, 4.051, 16.09], [0.382, 4.154, 22.501], [9.627, 7.657, 24.073], [7.989, 5.89, 19.169], [0.057, 4.03, 20.357], [3.227, 2.4, 24.506], [1.556, 9.5, 20.77], [6.783, 9.538, 20.81], [0.418, 9.409, 24.435], [4.286, 9.267, 20.595], [1.795, 9.405, 22.968], [0.384, 7.653, 22.49], [2.911, 0.657, 22.681], [3.228, 9.402, 24.493], [6.813, 5.869, 20.898], [10.49, 0.724, 20.309], [5.464, 4.049, 20.388], [0.047, 4.997, 15.603], [8.477, 5.912, 24.505], [9.63, 0.658, 24.075], [5.637, 0.664, 22.492], [1.791, 2.404, 22.98], [1.456, 4.145, 18.754], [5.666, 9.405, 24.439], [4.301, 5.801, 20.574], [7.043, 5.907, 22.977], [2.753, 2.426, 19.075], [8.158, 4.158, 22.698], [1.562, 5.842, 20.84], [3.228, 5.907, 24.503], [5.481, 7.585, 20.382], [7.045, 9.409, 22.976], [1.513, 2.388, 20.752], [6.946, 7.606, 18.934], [4.659, 0.723, 16.983], [6.631, 2.352, 20.823], [4.375, 7.652, 24.067], [1.79, 5.902, 22.98], [8.479, 9.408, 24.504], [2.793, 5.847, 19.186], [0.417, 5.909, 24.451], [7.043, 2.408, 22.982], [2.639, 6.037, 17.005], [6.046, 0.229, 18.479], [9.562, 9.293, 20.17], [8.12, 9.143, 14.567], [3.577, 9.28, 17.076], [4.005, 4.161, 18.493], [1.147, 0.925, 18.552], [3.697, 0.609, 19.0], [8.479, 2.407, 24.511], [5.666, 5.906, 24.444], [0.419, 2.404, 24.454], [2.907, 4.153, 22.695], [6.632, 9.901, 13.824], [9.199, 4.38, 16.85], [10.274, 9.216, 14.22], [3.588, 7.603, 14.673], [5.406, 6.397, 16.56], [4.171, 2.485, 20.514], [3.31, 2.494, 13.057], [9.258, 0.716, 18.309], [2.052, 3.927, 16.369], [3.829, 4.245, 13.47], [4.301, 4.186, 15.262], [0.123, 0.043, 16.032], [9.523, 2.367, 20.652], [5.58, 0.042, 15.268], [3.864, 7.389, 16.438], [5.67, 8.623, 12.997], [4.064, 7.5, 18.799], [10.492, 2.65, 16.776], [8.814, 6.16, 17.322], [2.029, 4.772, 14.263], [5.676, 2.368, 16.937], [7.835, 9.616, 18.816], [3.009, 2.057, 16.984], [3.564, 8.253, 12.5]]}, "structure_after_r2SCAN": {"cell_angstrom": [10.5, 10.5, 30.0], "elements": "Si Si O O O O O Si O O Si O O O Si O O O Si O O Si Si O O O O Si O O O O Si O Si O Si O Si O O O O O Si O Si Si Si O O Si Si O O O O O O Si O O O O O Si O Si Si O Si O O O O Hf O Hf Hf Hf O O O O O O Hf Hf Hf O O O Hf Hf Hf O O O O O Hf O O O O Hf Hf O O Hf O Hf O O O Hf Hf O O O Hf Hf O O Hf O Hf Hf O Hf O Hf O O O O O O O O O O O O Nb Nb Dy O O O O O Dy Nb O O O O Nb O O O O O O Dy O Dy", "tags": "000111010100000011001001000110110001111011011111100000000101101100010110222122122112112112122112112122221111222212121212121111222122111111112222111111111111111111111111", "positions_angstrom": [[7.484, 8.54, 6.453], [7.099, 0.85, 6.442], [1.597, 6.34, 6.111], [5.48, 0.934, 12.24], [5.58, 4.042, 12.449], [7.829, 0.316, 12.323], [4.735, 9.194, 9.12], [10.668, 0.859, 17.073], [6.748, 2.186, 5.575], [0.954, 0.813, 11.006], [2.865, 2.581, 6.578], [6.34, 3.605, 7.686], [8.898, 7.745, 6.5], [1.711, 3.65, 6.141], [1.023, 4.974, 6.752], [5.766, 0.5, 7.341], [4.044, 7.26, 10.441], [8.052, 4.663, 12.128], [5.43, 6.338, 6.217], [4.28, 2.982, 5.938], [7.11, 2.532, 10.896], [6.027, 9.98, 8.592], [9.657, 0.68, 8.272], [9.93, 2.891, 11.645], [5.428, 6.012, 7.832], [2.886, 7.628, 8.068], [1.308, 4.886, 8.354], [3.283, 5.885, 10.62], [1.69, 6.202, 10.487], [9.919, 5.189, 6.561], [6.682, 0.206, 9.88], [10.434, 5.24, 12.848], [6.574, 5.019, 8.469], [10.076, 2.051, 9.066], [5.82, 3.424, 6.145], [1.608, 3.192, 10.349], [6.808, 1.002, 11.27], [3.476, 5.701, 12.256], [0.793, 5.61, 14.144], [6.456, 7.503, 5.787], [3.814, 1.803, 10.521], [9.858, 5.104, 10.263], [7.07, 8.876, 8.001], [0.904, 7.175, 14.337], [6.786, 4.036, 11.372], [6.46, 4.893, 10.055], [9.599, 4.478, 11.729], [3.86, 1.16, 12.028], [0.591, 9.758, 10.63], [3.097, 2.569, 8.178], [2.08, 8.963, 5.982], [1.762, 10.338, 6.812], [2.645, 7.499, 6.463], [8.332, 1.097, 7.462], [2.472, 10.2, 8.256], [7.482, 9.965, 5.642], [10.321, 6.966, 8.511], [2.05, 8.985, 10.267], [4.007, 6.961, 5.774], [0.547, 5.825, 9.44], [3.207, 10.29, 12.452], [2.395, 1.121, 6.057], [9.912, 10.001, 9.444], [3.744, 4.478, 9.934], [0.201, 0.15, 7.142], [9.241, 6.435, 7.39], [7.943, 5.784, 8.081], [0.345, 2.202, 10.499], [3.154, 8.936, 8.99], [0.077, 9.054, 11.966], [3.074, 3.008, 9.709], [5.884, 4.93, 5.489], [5.807, 3.917, 22.244], [5.81, 7.417, 22.237], [8.335, 0.423, 22.438], [0.445, 7.492, 20.207], [8.332, 7.422, 22.435], [4.551, 0.417, 23.821], [5.847, 4.063, 16.661], [9.8, 3.919, 23.833], [3.081, 7.414, 22.428], [1.703, 7.411, 18.676], [6.717, 4.312, 18.478], [0.56, 0.43, 22.24], [9.331, 3.858, 18.512], [9.762, 5.83, 20.112], [4.552, 3.915, 23.827], [5.549, 0.453, 20.151], [3.096, 8.986, 18.913], [5.841, 2.169, 24.201], [7.724, 3.836, 15.815], [0.556, 3.917, 22.25], [9.801, 7.42, 23.822], [8.151, 5.653, 18.936], [0.227, 3.807, 20.113], [3.401, 2.163, 24.256], [1.731, 9.268, 20.529], [6.963, 9.306, 20.559], [0.592, 9.172, 24.184], [4.462, 9.039, 20.365], [1.969, 9.168, 22.717], [0.559, 7.416, 22.24], [3.085, 0.42, 22.431], [3.402, 9.165, 24.242], [6.986, 5.632, 20.655], [10.659, 0.492, 20.081], [5.631, 3.814, 20.143], [0.211, 4.819, 15.469], [8.651, 5.675, 24.255], [9.804, 0.421, 23.825], [5.812, 0.427, 22.242], [1.965, 2.167, 22.73], [1.623, 3.921, 18.517], [5.84, 9.168, 24.189], [4.473, 5.572, 20.347], [7.217, 5.67, 22.726], [2.924, 2.202, 18.852], [8.332, 3.92, 22.447], [1.733, 5.614, 20.595], [3.402, 5.67, 24.253], [5.659, 7.357, 20.138], [7.219, 9.172, 22.725], [1.684, 2.159, 20.518], [7.126, 7.372, 18.703], [4.806, 0.522, 16.762], [6.804, 2.121, 20.573], [4.55, 7.414, 23.816], [1.964, 5.664, 22.729], [8.654, 9.17, 24.253], [2.973, 5.62, 18.958], [0.591, 5.672, 24.201], [7.217, 2.171, 22.732], [2.822, 5.824, 16.798], [6.216, -0.006, 18.241], [9.733, 9.058, 19.938], [8.253, 8.977, 14.424], [3.788, 9.048, 16.863], [4.168, 3.939, 18.279], [1.321, 0.72, 18.333], [3.865, 0.386, 18.777], [8.653, 2.17, 24.26], [5.84, 5.668, 24.193], [0.593, 2.167, 24.204], [3.081, 3.916, 22.444], [6.802, 9.772, 13.651], [9.328, 4.135, 16.621], [10.402, 9.058, 14.1], [3.821, 7.39, 14.492], [5.632, 6.202, 16.376], [4.343, 2.253, 20.281], [3.35, 2.416, 12.985], [9.438, 0.479, 18.089], [2.195, 3.719, 16.181], [3.918, 4.162, 13.346], [4.396, 4.033, 15.132], [0.331, -0.144, 15.839], [9.702, 2.14, 20.413], [5.712, -0.134, 15.059], [4.072, 7.158, 16.257], [5.843, 8.545, 12.756], [4.248, 7.271, 18.574], [10.653, 2.442, 16.563], [8.954, 5.919, 17.091], [2.144, 4.671, 14.113], [5.842, 2.156, 16.749], [7.997, 9.378, 18.584], [3.165, 1.838, 16.763], [3.728, 8.193, 12.415]]}, "notes_on_the_results": {"known_limit": "Where our DFT code holds a lanthanide's 4f shell in the core, it uses pslibrary's PAW files with an added f projector. That projector was set by agreement with VASP, so a repeat in VASP isn't wholly independent. "}, "run_times": ["melt and quench of 2 cells with the learned potential PET-MAD, 64 runs (168 atoms): 1,987 to 5,715 s each on 4 vCPUs (AMD EPYC, Intel Xeon).", "r²SCAN relaxation in our DFT code, 127 runs (168 atoms): 121 to 622 s each on 16 vCPUs (AMD EPYC, Intel Xeon).", "HSE06 single point in our DFT code, 4 runs (168 atoms): 424 to 1,151 s each on 16 vCPUs (AMD EPYC, Intel Xeon)."]}